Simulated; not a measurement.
{"series": "Al(C2H5)2(EtCp)* → Al(C2H5)2* + (EtCp)* (EtCp is ethylcyclopentadienyl, C7H9), on the clean faces of conductors", "what_changes": "the face", "about": "These values are gathered from the members' own records, and the series may have further members that aren't given here. A pair of members is compared in the methods that have both. The methods disagree on it if two put it in opposite orders, each by more than any stated margin, and it's otherwise too close to tell if one is within that margin. Signs are counted likewise. A percentage is null where the mean size is within the margin. Agreement between methods doesn't show that they're right.", "quantities": [{"quantity": "the reaction's energy, in eV", "methods_and_checks": ["Plane-wave PAW DFT. rev-vdW-DF2 made the structures and vibrations, from starts that learned potentials proposed, and r²SCAN+rVV10, optB88-vdW and RPBE are single points on those structures. optB88-vdW is close kin to rev-vdW-DF2, so their agreement shows little, and RPBE has no dispersion, so it binds large fragments too weakly. A star marks what is adsorbed. Each fragment is alone in its cell on a clean face, where a film that grows is crowded and rough. Energies are electronic, with no zero-point energy unless they say so. Against 9 binding energies of H, O and small molecules on Ru, Rh and Ir, derived from measurements, the mean absolute error was 0.33 eV (29% of the mean size) in rev-vdW-DF2, 0.49 (43%) in r²SCAN+rVV10, 0.33 (29%) in optB88-vdW and 0.29 (25%) in RPBE. In rev-vdW-DF2, all of them were too strong. RPBE's error is mostly that of NH₃ and two alkanes, which it binds too weakly or not at all. In rev-vdW-DF2, 7 differences between them of over 0.2 eV (0.61 on average) were 25% off, and 100% had the right sign. So rev-vdW-DF2 missed our pass mark (0.2 eV and 25%, with differences under 50% off and 85% right in sign). Trends between faces are barely tested. No measured case had a halogen, a precursor or a large ligand, or was on Mo or a compound. In all 26 whole reactions that were checked against tabulated enthalpies (of metal halides, carbonyls and RuO₄), all four methods put the way from the gaseous precursor to the film too far uphill, by a mean 1.6 to 1.9 eV a molecule (47% to 57% of the mean size). Their spread doesn't show this error, and how it's shared among the steps is unknown."], "members": [{"member": "CoAl(110)", "note": "Al(C2H5)2(EtCp)* has a ring that lies on the slab, and holds its Al by only one carbon, so it's well on the way to splitting.", "rev-vdW-DF2": 0.14, "r²SCAN+rVV10": 0.26, "optB88-vdW": 0.08, "RPBE": -0.29}, {"member": "IrAl(110)", "note": "Al(C2H5)2(EtCp)* has a ring that lies on the slab, and holds its Al by only one carbon, so it's well on the way to splitting.", "rev-vdW-DF2": 0.12, "r²SCAN+rVV10": 0.24, "optB88-vdW": 0.06, "RPBE": -0.19}, {"member": "NiAl(100)", "note": "Al(C2H5)2(EtCp)* has a ring that lies on the slab, and holds its Al by only one carbon, so it's well on the way to splitting.", "rev-vdW-DF2": -0.73, "r²SCAN+rVV10": -0.81, "optB88-vdW": -0.67, "RPBE": -1.01}, {"member": "NiAl(110)", "note": "Al(C2H5)2(EtCp)* is 0.21 eV higher in rev-vdW-DF2 in the lowest pose found with no bond past the usual limit.", "rev-vdW-DF2": -0.28, "r²SCAN+rVV10": -0.33, "optB88-vdW": -0.23, "RPBE": -0.42}, {"member": "Ni₂Al₃(10-11)", "note": "Al(C2H5)2(EtCp)* has a ring that lies on the slab, and holds its Al by only one carbon, so it's well on the way to splitting.", "rev-vdW-DF2": -0.52, "r²SCAN+rVV10": -0.56, "optB88-vdW": -0.5, "RPBE": -0.54}, {"member": "RuAl(100)", "note": "Al(C2H5)2(EtCp)* has a ring that lies on the slab, and holds its Al by only one carbon, so it's well on the way to splitting.", "r²SCAN+rVV10": 0.18, "optB88-vdW": 0.23}, {"member": "RuAl(110)", "note": "Al(C2H5)2(EtCp)* has a ring that lies on the slab, and holds its Al by only one carbon, so it's well on the way to splitting.", "rev-vdW-DF2": -0.31, "r²SCAN+rVV10": -0.37, "optB88-vdW": -0.29, "RPBE": -0.75}]}, {"quantity": "the barrier, as the rise from the reactants to the highest of them, the top and the products, in eV"}]}